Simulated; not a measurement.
{"formula": "YPd7Te2", "space_group": "I4/mmm", "property": "plasma frequency and Fermi velocity", "method": {"name": "r²SCAN", "program": "The DFT code and BoltzTraP2 26.3.1", "known_error": "In our tests on 28 metals, its plasma frequencies missed the measured ones by 13% in the median and were mostly too high, most of all in the magnets Fe and FeSn, at 1.7 and 2.6 times the measured."}, "notes": ["BoltzTraP2 interpolated the bands from 5026 irreducible k-points. The sums over the Fermi surface are at 300 K, without spin–orbit coupling. The plasma frequency is Drude's, unscreened. All electrons are taken to have one mean free path λ, which isn't calculated. Correlations that make electrons heavier are left out."], "structure": {"cell": {"a": 4.172, "c": 21.628}, "sites": [["Y", "2a", 0, 0, 0], ["Pd", "2b", 0, 0, 0.5], ["Pd", "4d", 0, 0.5, 0.25], ["Pd", "8g", 0, 0.5, 0.0929], ["Te", "4e", 0, 0, 0.3292]], "relaxed_in": "r²SCAN", "starting_structure": "a calculated one from the Alexandria database"}, "values": {"plasma_frequency_eV": 3.38, "rms_fermi_velocity_1e5_m_per_s": 4.19, "resistivity_times_mean_free_path_1e-16_ohm_m2": 19.7, "lowest_plasma_frequency_eV": 3.19, "highest_plasma_frequency_eV": 3.48, "resistivity_times_mean_free_path_along_best_axis_1e-16_ohm_m2": 17.2, "resistivity_times_mean_free_path_along_worst_axis_1e-16_ohm_m2": 27.7}, "ground_state": {"method": "r²SCAN", "program": "dft", "energy_above_hull_meV_per_atom": 42, "magnetic_order": "none"}, "notes_on_the_results": {"notes": ["The plasma frequency is 3.48 eV in the ab plane and 3.19 along c, with a root mean square of 3.38. On their own k-mesh, these sums have 0.47 states per eV and atom at the Fermi level.", "The resistivity times λ is 17.2 × 10⁻¹⁶ Ω m² in the ab plane and 27.7 along c, with a harmonic mean of 19.7."]}, "run_times": {"this_property": ["r²SCAN single point with band energies (10 atoms, 256 k-points, bands at 60 k-points): 22 s on 4 vCPUs (AMD EPYC).", "r²SCAN single point with band energies, 15 runs (10 atoms, 256 k-points): from 11 s (bands at 106 k-points) to 41 s (bands at 936 k-points) on 16 vCPUs (AMD EPYC), summing to 6.2 min.", "BoltzTraP2, band interpolation and Boltzmann transport, 5 runs (10 atoms, 4 bands): from 3 s (60 irreducible k-points) to 26 s (1,872 irreducible k-points) on 4 vCPUs (AMD EPYC), summing to 47 s.", "BoltzTraP2, band interpolation and Boltzmann transport (10 atoms, 4 bands, 5,026 irreducible k-points): 2.9 min on 32 vCPUs (AMD EPYC).", "Together these used 3.3 vCPU-hours."]}}